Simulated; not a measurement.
{"formula": "VS", "space_group": "Cmcm", "property": "surface energy and band edges", "of": {"face": "(1 0 0)", "termination": "S, with V at 0.17 Å beneath it as cut"}, "method": {"name": "r²SCAN on a slab, with HSE06 for the band edges that are marked so", "program": "dft", "known_error": "Magnets with a gap are untested, and on ten faces of other crystals ionisation energies were on average 0.8 eV too low in r²SCAN and 0.4 eV off in HSE06, and up to 1.7 and 1.1 too low."}, "notes": ["The slab was started in the crystal's magnetic order, and no other was tried at the face.", "The band edges are the crystal's own, and leave out the face's states in the gap.", "The moments are sizes, for each element's outermost atoms, however deep those lie. Each is within a sphere whose radius is about 0.4 of its atom's shortest bond, so a change in that bond at the face changes the value by that alone.", "The cut breaks 22.2 V–S (2.52 Å) bonds per nm², for the two new faces together.", "The slab's atoms weren't shaken in DFT, so any distortion that orders the orbitals at the face may have been missed. In our tests with a U on six faces whose ions have a choice of orbitals, shaking lowered two surface energies, by 12 and 23%.", "The slab is bare and stoichiometric. A learned potential (PET-OMat) chose its cut and starting positions, from which r²SCAN relaxed it, with its middle held. A reconstruction may have been missed.", "The remaining notes are on the crystal's structure and ground state.", "The crystal's structure is within 0.1 Å of space group P6_3/mmc.", "r²SCAN can choose the wrong magnetic order, or give one to a crystal that really has none."], "caution": "The crystal's structure or ground state is in some doubt; see the notes after the results.", "structure": {"cell": {"a": 3.483, "b": 6.154, "c": 5.848}, "sites": [["V", "4a", 0, 0, 0], ["S", "4c", 0, 0.3296, 0.25]], "relaxed_in": "r²SCAN", "starting_structure": "a measured one from the Crystallography Open Database", "slab": {"atoms": 48, "thickness_A": 20.9, "surface_cell": {"a": 6.15, "b": 5.85, "gamma": 90.0}}}, "values": {"surface_energy_J_per_m2": 1.31, "ionisation_energy_eV": 4.92, "electron_affinity_eV": 3.72, "ionisation_energy_hse06_eV": 5.68, "electron_affinity_hse06_eV": 3.01, "gap_at_face_eV": 0.64, "filled_surface_states_above_valence_top_eV": 0.1, "empty_surface_states_below_conduction_bottom_eV": 0.46, "tensile_surface_stress_averaged_over_directions_N_per_m": 0.6, "outer_atoms_move_out_from_slab_middle_A": {"S": 0.07}, "moment_within_spheres_of_topmost_atoms_μB": {"V": 2.03}, "their_moment_within_spheres_in_the_crystal_μB": {"V": 2.22}}, "ground_state": {"method": "r²SCAN", "program": "dft", "energy_above_hull_meV_per_atom": 0, "magnetic_order": "antiferromagnetic"}, "notes_on_the_results": {"notes": ["The remaining notes are on the crystal's structure and ground state.", "Its volume ends 11% larger than in the measured structure from which it began, which is beyond the usual error.", "The crystal's relaxation began in space group Pnma with 8 atoms in the primitive cell, and ended within 0.03 Å of the higher symmetry of space group Cmcm.", "In its magnetic order, a distortion shifts atoms by up to 0.09 Å, which is averaged out in the structure that is given.", "Without a U, the gap in r²SCAN of a compound with moments on an open d shell can be several times too narrow."]}, "run_times": {"this_property": ["The learned potential PET-OMat, first guess at the structure, which DFT may not use (16 atoms): 10 s on 4 vCPUs (AMD EPYC).", "The learned potential PET-OMat, screening and relaxations of candidate slabs, 4 runs: from 47 s (at most 96 atoms, 1 face) to 2.2 min (at most 96 atoms, 8 faces) on 16 vCPUs, summing to 5.3 min.", "r²SCAN relaxation in a fixed cell, 6 runs (spin-polarised, cell with vacuum): from 58 s (32 atoms, 9 k-points, 5 steps) to 37 min (112 atoms, 8 k-points, 4 steps) on 16 vCPUs, summing to 66 min.", "r²SCAN single point, 11 runs (spin-polarised): from 9 s (16 atoms, 5×5×5 k-mesh) to 11 min (80 atoms, 15 k-points, cell with vacuum) on 16 vCPUs, summing to 27 min.", "r²SCAN single point (112 atoms, 15 k-points, spin-polarised, cell with vacuum): 11 min on 32 vCPUs (AMD EPYC).", "r²SCAN single point with band energies, 2 runs (48 atoms, 25 k-points, spin-polarised, cell with vacuum): 3.8 min (bands at 29 k-points) and 4.8 min (bands at 22 k-points) on 16 vCPUs (Intel Xeon).", "r²SCAN single point with band energies (16 atoms, 36 k-points, bands at 1 k-point, spin-polarised): 12 s on 4 vCPUs (AMD EPYC).", "r²SCAN single point with band energies (112 atoms, 15 k-points, bands at 17 k-points, spin-polarised, cell with vacuum): 14 min on 32 vCPUs (AMD EPYC).", "HSE06 single point with band energies (16 atoms, 36 k-points, bands at 3 k-points, spin-polarised): 3.0 min on 16 vCPUs (AMD EPYC).", "HSE06 single point, 2 runs (32 atoms, 9 k-points, spin-polarised, cell with vacuum): 18 to 39 min each on 16 vCPUs.", "HSE06 single point, unfinished (80 atoms, 6 k-points, spin-polarised, cell with vacuum): 5.0 h on 32 vCPUs (AMD EPYC).", "Together these used 218 vCPU-hours.", "These runs were for 3 cuts of its faces together."]}}